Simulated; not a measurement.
{"formula": "La2MgTiO6", "space_group": "P2_1/c", "property": "the electronic and static permittivities, Born charges and optical vibrations at Γ", "method": {"name": "the dielectric response, starting from the crystal as relaxed in r²SCAN+D4", "program": "our DFT code", "run_in": "r²SCAN+D4", "as_run": ["Our DFT code calculated the response to a field by perturbation theory in r²SCAN, and the vibrations at Γ from displacements in r²SCAN+D4, for the relaxed crystal."], "by_quantity": ["birefringence: r²SCAN, of the electrons alone, at long wavelengths; in size", "electronic permittivity: r²SCAN", "refractive index: r²SCAN, of the electrons alone, at long wavelengths"], "in_general": "Perturbation theory gives the electronic permittivity and, except in most magnets, the Born charges. Where it can't take the ground state's functional, another stands in. Harmonic vibrations give the ions' part. Against measurements, r²SCAN's electronic permittivity was typically 5% off (HSE06's 2%), at worst 31% high or 66% low, and the top frequency 3%. Across 120 crystals, r²SCAN's static permittivity was typically 4% off below 20, and 21% above. Our DFT code gives the electrons' response and force constants. A repeat uses VASP. Our own scripts take slopes where runs give only forces or Berry phases, impose symmetry and sum rules, find the modes, and apply Gonze and Lee's formulas."}, "notes": ["Our DFT code calculated the response to a field by perturbation theory in r²SCAN, and the vibrations at Γ from displacements in r²SCAN+D4, for the relaxed crystal."], "values": {"electronic_permittivity": "4.81 (in r²SCAN)", "static_permittivity": 31.3, "refractive_index": "2.194 (in r²SCAN)", "birefringence": "0.033 (in r²SCAN)", "lowest_optical_vibration_at_Γ_in_cm⁻¹": 86, "highest_vibration_at_Γ_without_the_longitudinal_shift_in_cm⁻¹": 718, "highest_vibration_at_Γ_with_the_longitudinal_shift_in_cm⁻¹": 718}, "structure": {"cell": {"a": 5.547, "b": 5.572, "c": 9.601, "beta": 125.21}, "sites": [["La", "4e", 0.2561, 0.0316, 0.7495], ["Mg", "2a", 0, 0, 0], ["Ti", "2d", 0.5, 0, 0.5], ["O", "4e", 0.1796, 0.0167, 0.2568], ["O", "4e", 0.2635, 0.7091, 0.0403], ["O", "4e", 0.3333, 0.2213, 0.0418]], "relaxed_in": "r²SCAN+D4", "starting_structure": "a measured one from the Crystallography Open Database"}, "notes_on_the_results": {"notes": ["Electronic permittivity ε∞, with the ions held: 4.78 along b, and from 4.76 to 4.90 in the plane of a and c, with a mean of 4.81. Well below the gap and above the vibrations, the mean gives a refractive index of 2.194, and the birefringence is 0.033.", "Born charges in e, as means over directions: La +4.27, Mg +2.42, Ti +5.09, O1 −2.69 (principal values −3.42, −2.57 and −2.07), O2 −2.66 (principal values −3.32, −2.38 and −2.28), O3 −2.68 (principal values −3.49, −2.38 and −2.17).", "Static permittivity, with the ions free and the cell held: 32.8 along b, and from 29.5 to 31.5 in the plane of a and c, with a mean of 31.3. Of the 26.4 that the ions add to the mean, 6.40 comes from the vibration at 160 cm⁻¹ (kinetic energy 50% O, 35% La and 11% Ti), 5.52 from that at 161 cm⁻¹ (57% O and 31% La) and 5.18 from that at 173 cm⁻¹ (51% O, 32% La and 12% Ti). The lowest vibration that adds 0.1 or more is at 100 cm⁻¹ (89% La), and adds 0.27. The polar vibrations' mean frequency, weighted by what each adds and taken over inverse squares, is 187 cm⁻¹.", "Optical vibrations at Γ, without the longitudinal shift, run from 86 to 718 cm⁻¹, and number 57. The lowest one's kinetic energy is 85% La and 15% O, and the highest one's 100% O. With the field that a long polar wave brings, the polar vibrations reach 689 cm⁻¹ at most, so the highest frequency is still the 718 of one that isn't polar."]}, "run_times": {"this_calculation": ["Our DFT code, r²SCAN+D4 finite-difference Γ-point phonons with their ground state (20 atoms, 36 k-points): 5.4 min on 16 vCPUs (AMD EPYC).", "Our DFT code, r²SCAN DFPT permittivity and Born charges with their ground state (20 atoms, 36 k-points, 144-point k-mesh for the field's response in a reduced basis): 2.9 min on 16 vCPUs (AMD EPYC).", "Together these used 2.2 vCPU-hours."]}}